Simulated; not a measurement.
{"formula": "BaSrMn2O5", "space_group": "P4/mmm", "property": "altermagnetism and spin splitting", "method": {"name": "r²SCAN+U (U = 1.7 eV on Mn)", "program": "dft", "known_error": "Its classing of a given order agreed with a second analysis for all 137 antiferromagnets in our tests, so it is as sure as the calculated order and structure."}, "notes": ["These values belong to the calculated collinear order, which may well not be the real one, and another order would have others.", "The remaining notes are on the crystal's structure and ground state.", "In our tests on oxides, the gap in r²SCAN with a U missed measured ones by 0.5 eV on average, and was about as often too wide as too narrow.", "r²SCAN+U can choose the wrong magnetic order, or give one to a crystal that really has none."], "structure": {"cell": {"a": 3.866, "c": 7.925}, "sites": [["Ba", "1a", 0, 0, 0], ["Sr", "1b", 0, 0, 0.5], ["Mn", "2h", 0.5, 0.5, 0.2542], ["O", "1c", 0.5, 0.5, 0], ["O", "4i", 0, 0.5, 0.2871]], "relaxed_in": "r²SCAN+U (U = 1.7 eV on Mn)", "starting_structure": "a calculated one from the Alexandria database"}, "values": {"is_altermagnet": false, "largest_spin_moment_within_a_sphere_μB": 3.18}, "ground_state": {"method": "r²SCAN+U", "program": "dft", "energy_above_hull_meV_per_atom": 29, "magnetic_order": "antiferromagnetic"}, "notes_on_the_results": {"notes": ["In the calculated order, spins are opposed in all of the Mn–Mn pairs at 3.87 Å and in all at 3.90 Å. The real crystal's pattern can be another.", "It isn't an altermagnet, since a translation takes one spin's atoms to the other's, which makes the two spins' bands the same at every k-point. None of the orders that were searched is one."]}}